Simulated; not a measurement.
{"formula": "Ca6Bi3P", "space_group": "P2_1/c", "property": "refractive index and optical absorption", "method": {"name": "r²SCAN+rVV10 by independent particles, moved to HSE06's gap, without excitons, local fields, phonons or spin–orbit coupling", "program": "dft", "known_error": "In our tests on 54 crystals with direct gaps over 1.2 eV, it missed the refractive index measured below the gap by 3% on average, while Abbe numbers were about a quarter too high, and absorption near the edge was often only half the measured."}, "notes": ["If p, d or f levels of Bi form a band edge, spin–orbit coupling mixes them, which can shrink the spread between polarisations.", "The onsets share the error of HSE06's gap. In our tests on 56 compounds of Tl, Pb or Bi, HSE06 without spin–orbit coupling missed the measured gap by 0.5 eV on average, and was usually too wide.", "The remaining notes are on the crystal's structure and ground state.", "Without spin–orbit coupling, the gap in r²SCAN+rVV10 of a compound of Pb, Bi or Po can be far wider than the real one, as it is in PbTe and Bi₂Te₃.", "With spin–orbit coupling a gap in r²SCAN+rVV10 is usually too narrow, so it needn't be nearer the real one than the gap without."], "caution": "Some of these results are doubtful; see the notes after them.", "structure": {"cell": {"a": 7.652, "b": 8.163, "c": 13.199, "beta": 124.89}, "sites": [["Ca", "4e", 0.1391, 0.1793, 0.4401], ["Ca", "4e", 0.2536, 0.7052, 0.4292], ["Ca", "4e", 0.3974, 0.0657, 0.2618], ["Bi", "2a", 0, 0, 0], ["Bi", "4e", 0.2239, 0.0745, 0.7472], ["P", "2d", 0.5, 0, 0.5]], "relaxed_in": "r²SCAN+rVV10", "starting_structure": "a calculated one from the Alexandria database"}, "values": {"refractive_index_at_long_wavelengths": 3.1, "electronic_permittivity": 9.59, "refractive_index_at_589_nm": 4.0, "refractive_index_at_589_nm_by_polarisation": {"at 4° from a": 3.8, "along b": 4.09, "nearly perpendicular to the ab plane": 4.11}, "birefringence_at_long_wavelengths": 0.082, "birefringence_at_589_nm": 0.307, "abbe_number": null, "onset_of_direct_absorption_at_1_per_μm_eV": 1.3, "onset_above_band_gap_eV": 0.24, "onset_of_direct_absorption_at_10_per_μm_eV": 1.78, "direct_absorption_at_589_nm_per_μm": 23, "efficiency_of_an_ideal_solar_cell_0.5_μm_thick_by_direct_absorption_percent": 26.4}, "ground_state": {"method": "r²SCAN+rVV10", "program": "dft", "energy_above_hull_meV_per_atom": 63, "magnetic_order": "none"}, "notes_on_the_results": {"notes": ["Every transition is moved up by 0.05 eV, which makes the least direct gap 1.06 eV, as in HSE06. That is also its band gap.", "The transition across r²SCAN+rVV10's least direct gap, at Γ, is allowed: its Kane energy 2|p|²/m is 1.44 eV, as a mean over polarisations. Another strong transition lies only 0.13 eV higher, and isn't counted.", "Some polarisation reaches 1 per μm at 1.14 eV, and at 1.49 eV all of them do, a spread of 0.34 eV. The first polarisation lies at 13° from c and the last nearly perpendicular to the bc plane, 68° apart.", "Up to 8 eV, the mean ε₂, smoothed by 0.1 eV, has a peak of 13 at 2.6 eV.", "Light of 589 nm lies above the direct gap, so the index there is the real part of a complex one, which we haven't tested and which can change fast with the wavelength. The mean index doesn't rise from 656 nm to 486, where it is 3.99 and 3.51, so it has no Abbe number.", "Sunlight (AM1.5G) offers 45.2 mA/cm² above the band gap of 1.06 eV, of which a film 500 nm thick on a mirror, with no reflection at its front, absorbs 37.5. With only the radiative loss of a perfect absorber with that gap, a film's efficiency would be 26.4%.", "Spin–orbit coupling, which is left out, narrows the least direct gap by 0.29 eV, and may move the onsets by as much."]}, "run_times": {"this_property": ["HSE06 single point with band energies (20 atoms, 18 k-points, bands at 7 k-points): 28 s on 32 vCPUs (Intel Xeon).", "r²SCAN+rVV10 single point with independent-particle optics (20 atoms, 24 k-points, 12-point k-mesh for the optics, 286 bands, k·p interpolation between the k-points): 2.9 min on 4 vCPUs (AMD EPYC).", "r²SCAN+rVV10 single point with independent-particle optics (20 atoms, 24 k-points, 1 k-point for the optics, 93 empty bands): 25 s on 16 vCPUs (AMD EPYC).", "Together these used 33 vCPU-minutes."]}}